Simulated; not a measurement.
{"formula": "HfPd5Au6", "space_group": "Immm", "property": "Mössbauer parameters", "of": {"nucleus": "197Au"}, "method": {"name": "r²SCAN", "program": "dft", "known_error": "Those of linear gold(I) were 11 to 38% too small, and those of square-planar gold(III) up to 1.9 mm/s off, most of all where the measured one is near zero."}, "notes": ["Spin–orbit coupling is left out, which can move the gradients at and beside Hf and Au. In our tests it moved some heavy elements' by next to nothing, and Bi's in Bi₂Se₃ by over half.", "Where the asymmetry is near 1, the signs and Vzz's axis say little."], "values": {"sites": {"Au1": {"isomer_shift_mm_per_s": null, "quadrupole_splitting_mm_per_s": 0.7, "Vzz_1e21_V_per_m2": 5.76, "asymmetry": 0.98}, "Au2": {"isomer_shift_mm_per_s": null, "quadrupole_splitting_mm_per_s": 1.04, "Vzz_1e21_V_per_m2": 9.7, "asymmetry": 0.2, "Vzz_axis": "along its bonds to Hf and Pd"}}}, "structure": {"cell": {"a": 4.042, "b": 8.015, "c": 12.223}, "sites": [["Hf", "2a", 0, 0, 0], ["Pd", "2d", 0.5, 0, 0.5], ["Pd", "4i", 0, 0, 0.3317], ["Pd", "4j", 0.5, 0, 0.1576], ["Au", "4h", 0, 0.242, 0.5], ["Au", "8l", 0, 0.2522, 0.1674]], "relaxed_in": "r²SCAN", "starting_structure": "a calculated one from the Alexandria database"}, "ground_state": {"method": "r²SCAN", "program": "dft", "energy_above_hull_meV_per_atom": 57, "magnetic_order": "none"}, "notes_on_the_results": {"notes": ["The parameters are for atoms at rest. Velocities are for the γ ray of 77.3 keV. The splitting has the sign of eQVzz, for the ground level's tabulated quadrupole moment Q of +547 mb (Stone, IAEA, INDC(NDS)-0833, 2021). A site's number counts its element's sites in the structure's order.", "At Au1 the isomer shift comes out as +1.96 mm/s.", "At Au1 the asymmetry is so near 1 that the quadrupole splitting and Vzz have no sign.", "At Au2 the isomer shift comes out as +1.14 mm/s.", "By Löwdin's projections in the DFT code, Au1's d orbitals hold 9.64 electrons, and dxy + dx²−y² − (dxz + dyz)/2 − dz² is −0.04, with z along the axis of Vzz; Au2's d orbitals hold 9.68 electrons, and dxy + dx²−y² − (dxz + dyz)/2 − dz² is +0.05, with z along the axis of Vzz. These counts move charge from anions to cations, so they compare only between sites with like neighbours, and to about 0.03 electron. A positive imbalance makes Vzz more positive, but uneven p orbitals, which aren't counted, often outweigh it.", "The isomer shift is against a source in Pt, from the density at the nucleus by a straight line that is fitted to the measured shifts of 12 sites. It misses those by nearly a fifth of their range, so the shift isn't given as a value."]}, "run_times": {"this_property": ["r²SCAN single point with electric field gradients (12 atoms, 1,080 k-points): 3.6 min on 4 vCPUs (Intel Xeon).", "r²SCAN single point with electric field gradients on a coarser k-mesh as a check (12 atoms, 432 k-points): 77 s on 4 vCPUs (Intel Xeon).", "r²SCAN single point (12 atoms, 432 k-points): 1.9 min on 4 vCPUs (Intel Xeon).", "Together these used 27 vCPU-minutes."]}}